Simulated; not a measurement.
{"title": "HF turning OH into H₂O, with H₂O as the proton's relay, on hydroxylated tetragonal SrTiO₃(001), SrO-ended, with 3.3 OH that bridge two Sr and 3.3 lattice OH per nm², with its F going to Sr", "sort": "an anion's removal by an acid", "process": "chemical etching, by neutral molecules or atoms in a vacuum, with no ions, light or solvent", "equation": "*Sr + *OH + HF(g) + H₂O(g) → *Sr–F + H₂O(g) + H₂O(g)", "notation": "A star marks an atom that is bound to the rest of the solid, a dot a dangling bond, and (g) one molecule or atom in the gas.", "surface": "hydroxylated tetragonal SrTiO₃(001), SrO-ended, with 3.3 OH that bridge two Sr and 3.3 lattice OH per nm².", "molecules": ["HF, hydrogen fluoride", "H₂O, water"], "series": [{"series": "A molecule parts over two of the surface's atoms (the proton's relay: H₂O; the surface: hydroxylated tetragonal SrTiO₃(001), SrO-ended, with 3.3 OH that bridge two Sr and 3.3 lattice OH per nm²; the atoms to which its halves are drawn: Sr and OH)", "what_changes": "the etchant", "here": "HF"}, {"series": "A molecule parts over two of the surface's atoms (the etchant: HF; the surface: hydroxylated tetragonal SrTiO₃(001), SrO-ended, with 3.3 OH that bridge two Sr and 3.3 lattice OH per nm²; the atoms to which its halves are drawn: Sr and OH)", "what_changes": "the proton's relay", "here": "H₂O"}, {"series": "A molecule parts over two of the surface's atoms (the etchant: HF; the proton's relay: H₂O; the atoms to which its halves are drawn: a cation and OH)", "what_changes": "the surface and its site", "here": "hydroxylated tetragonal SrTiO₃(001), SrO-ended, with 3.3 OH that bridge two Sr and 3.3 lattice OH per nm²; Sr and OH"}], "method": {"slab": "The slab was cut from the bulk crystal, with 5 planes, of which the lowest 2 are held. Water was split on it, at places that were sought with the learned potential PET-MAD and ranked in r²SCAN+rVV10. Its back has the same ending, which is held too. For this record DFT relaxed all but the 52 held atoms of the slab's 120 (Sr₂₄Ti₁₆H₁₆O₆₄), in a periodic cell of 11.00 by 11.00 Å at 90° (1.21 nm²) that is 30 Å high.", "dft": "Plane-wave PAW DFT, with a cutoff of 570 eV (around which the plane waves fade out), a 2×2 mesh of k-points shifted from Γ by 0.5 and 0.5 of a step, Gaussian smearing of 0.01 eV and a dipole correction. Each gas is one molecule in a box, at the same cutoff. Structures were converged on r²SCAN+rVV10's own forces, to 0.03 eV/Å unless a doubt says otherwise, by our optimiser, in which a learned potential only chooses the next point. Each energy is then a single point with a search for lower electronic states, magnetic ones included. The values in HSE06-D3(BJ), rev-vdW-DF2, RPBE and ωB97M-V are such single points on r²SCAN+rVV10's structures, and not those methods' own minima or saddles. RPBE has no dispersion term, so can put a state that dispersion binds, as it does a large adsorbed molecule, far too high.", "search": "Paths were searched with the potential PET-MAD (PET-MAD-S 1.6, learned from r²SCAN without spin), with D3(BJ) added. From 3 choices of reacting atoms it relaxed 171 poses with the bonds half made, tried to climb from 26 of them to saddles, and drove the bonds from 16 other starts, and found 20 paths, repeats included. The choices were of these sorts: over two bonded atoms; over two atoms that aren't bonded. 5 of the lowest paths were then tried in DFT. The record gives one that runs downhill from the gas if there is one, and otherwise the lowest, preferring those without side reactions. Each saddle has a negative curvature in DFT, and was followed down on both sides. A lower path, or another reaction altogether, may exist. Any barrier between the gas and the path's start wasn't searched for in DFT. Beside those counts, a second search from 32 new starts, with another learned potential, offered DFT two further paths. The lowest product was also sought by a second search, from new starts.", "zero_point_terms": "They are harmonic, from the vibrations of 10 atoms at and around the reacting bonds, with all the others held.", "warnings": "The optimiser's points go through the program's interface for dynamics, which can warn of a trajectory's energy whenever the search jumps to an unrelated structure. A real change of electronic state at a given structure shows against its single point, and is then listed as a doubt."}, "known_errors": ["This sort of step hasn't been checked against measurements. Where 17 saddles from the same search were set against experiments, mostly for small molecules on silicon and metals, r²SCAN+rVV10's energy from the gas was off by 0.38 eV on average (70% of their mean size), and too low in 16.", "In a random 44 steps with a whole barrier, a harder search from another seed moved that by a mean 0.04 eV (3%), and lowered no highest saddle by over 0.05 eV, but in two it found only a barrier 0.3 or 0.5 eV (5 or 48%) higher. Of eight with a partial or stray path, it lowered one by 1.05 eV (75% of those barriers' mean). Of 11 with no barrier, it gave a saddle in one. ", "Energies are electronic ones, extrapolated to no smearing, with no zero-point, thermal or entropy terms and no spin–orbit coupling. They hold for this slab and coverage, and the slab's size wasn't varied for this case."], "doubts": ["Some of these results are doubtful; see the notes after them."], "reacting_bonds": {"mechanism_searched": "The molecule's F goes to Sr. Its H goes to OH, which leaves as H₂O. The proton goes by way of H₂O, which takes it and gives up one of its own.", "site_and_mechanism": "over two bonded atoms", "bonds_to_form": ["Sr97–F121", "O123–H122", "O113–H124"], "bonds_to_break": ["F121–H122", "O123–H124"], "bonds_free_to_break_or_stay": ["O113–Sr97", "O113–Sr101"]}, "outcome": "One saddle was found on the path. The step's largest rise is from the path's end to the products apart. From the lowest adsorbed product found, which lies off the path, the desorption needs 1.90 eV in r²SCAN+rVV10, which is more than any rise on the path.", "values": [{"quantity": "barrier, for a later part of the step", "definition": "The energy of the saddle less that of the path's start.", "eV": {"r²SCAN+rVV10": 0.04, "HSE06-D3(BJ)": 0.05, "rev-vdW-DF2": 0.05, "RPBE": 0.04, "ωB97M-V": 0.05}, "agreement": "The slab's 4 methods with dispersion span 0.01 eV.", "zero_point_term_to_add_eV": {"r²SCAN+rVV10": -0.03}}, {"quantity": "saddle's energy from the gas, for a later part of the step", "definition": "The energy of the saddle less that of the reactants apart. It's negative where the saddle lies below the gas's level.", "eV": {"r²SCAN+rVV10": -2.46, "HSE06-D3(BJ)": -2.3, "rev-vdW-DF2": -2.2, "RPBE": -1.5, "ωB97M-V": -2.33}, "agreement": "The slab's 4 methods with dispersion agree on the sign, and span 0.26 eV, or 11% of r²SCAN+rVV10's value. RPBE, without dispersion, has the same sign as r²SCAN+rVV10.", "zero_point_term_to_add_eV": {"r²SCAN+rVV10": 0.23}}, {"quantity": "reverse barrier, for a part of the step", "definition": "The energy of the saddle less that of the path's end.", "eV": {"r²SCAN+rVV10": 0.07, "HSE06-D3(BJ)": 0.01, "rev-vdW-DF2": 0.03, "RPBE": -0.03, "ωB97M-V": 0.06}, "agreement": "The slab's 4 methods with dispersion span 0.06 eV.", "zero_point_term_to_add_eV": {"r²SCAN+rVV10": 0.02}}, {"quantity": "largest rise", "definition": "Each method's own largest rise from one state to a later one, between the reactants and the products, among the states that it calculated. In r²SCAN+rVV10 it's from the path's end to the products apart.", "eV": {"HSE06-D3(BJ)": 1.61, "rev-vdW-DF2": 1.49, "RPBE": 0.71, "ωB97M-V": 1.61}, "zero_point_term_to_add_eV": {"r²SCAN+rVV10": -0.17}}, {"quantity": "adsorption energy", "definition": "The energy of the adsorbed complex less that of the reactants apart. It's negative where the gas binds, before it reacts. Only places near the reacting sites were searched.", "eV": {"r²SCAN+rVV10": -1.67, "HSE06-D3(BJ)": -1.54, "rev-vdW-DF2": -1.49, "RPBE": -0.85, "ωB97M-V": -1.53}, "agreement": "The slab's 4 methods with dispersion agree on the sign, and span 0.18 eV, or 11% of r²SCAN+rVV10's value. RPBE, without dispersion, has the same sign as r²SCAN+rVV10.", "zero_point_term_to_add_eV": {"r²SCAN+rVV10": 0.17}}, {"quantity": "reaction energy", "definition": "The energy of the products apart less that of the reactants apart. It's negative where the step releases energy. The surface after was relaxed from this path's end, and may not be in its lowest form.", "eV": {"r²SCAN+rVV10": -0.8, "HSE06-D3(BJ)": -0.75, "rev-vdW-DF2": -0.75, "RPBE": -0.82, "ωB97M-V": -0.79}, "agreement": "The slab's 4 methods with dispersion agree on the sign, and span 0.05 eV, or 6% of r²SCAN+rVV10's value. RPBE, without dispersion, has the same sign as r²SCAN+rVV10.", "zero_point_term_to_add_eV": {"r²SCAN+rVV10": 0.04}}, {"quantity": "reaction energy before anything leaves", "definition": "The energy of the path's end less that of the reactants apart. In r²SCAN+rVV10 the path's end lies 0.17 eV above the lowest adsorbed product found.", "eV": {"r²SCAN+rVV10": -2.53, "HSE06-D3(BJ)": -2.32, "rev-vdW-DF2": -2.23, "RPBE": -1.47, "ωB97M-V": -2.39}, "agreement": "The slab's 4 methods with dispersion agree on the sign, and span 0.30 eV, or 12% of r²SCAN+rVV10's value. RPBE, without dispersion, has the same sign as r²SCAN+rVV10.", "zero_point_term_to_add_eV": {"r²SCAN+rVV10": 0.21}}, {"quantity": "desorption energy of what leaves", "definition": "The energy of the products apart less that of the path's end. It includes the surface's relaxation afterwards, and no barrier to it was searched for. In r²SCAN+rVV10 the path's end lies 0.17 eV above the lowest adsorbed product found.", "eV": {"HSE06-D3(BJ)": 1.57, "rev-vdW-DF2": 1.48, "RPBE": 0.64, "ωB97M-V": 1.61}, "zero_point_term_to_add_eV": {"r²SCAN+rVV10": -0.17}}, {"quantity": "reaction energy to the lowest adsorbed product found", "definition": "The energy of a lower form of the path's end less that of the reactants apart. DFT had met it in this case's searches, and relaxed it again, but no path to it is given. The atoms that are to leave lie up to 1.4 Å from their places at the path's end, and the others up to 0.3 Å. No bond's length differs by over 15%.", "eV": {"r²SCAN+rVV10": -2.7, "HSE06-D3(BJ)": -2.51, "rev-vdW-DF2": -2.41, "RPBE": -1.68, "ωB97M-V": -2.57}, "agreement": "The slab's 4 methods with dispersion agree on the sign, and span 0.29 eV, or 11% of r²SCAN+rVV10's value. RPBE, without dispersion, has the same sign as r²SCAN+rVV10.", "zero_point_term_to_add_eV": {"r²SCAN+rVV10": 0.22}}, {"quantity": "desorption energy from the lowest adsorbed product found", "definition": "The energy of the products apart less that of this adsorbed product. It includes the surface's relaxation afterwards, and no barrier to it was searched for. It ends at the path's own surface after the step.", "eV": {"r²SCAN+rVV10": 1.9, "HSE06-D3(BJ)": 1.76, "rev-vdW-DF2": 1.66, "RPBE": 0.86, "ωB97M-V": 1.79}, "agreement": "The slab's 4 methods with dispersion agree on the sign, and span 0.24 eV, or 13% of r²SCAN+rVV10's value. RPBE, without dispersion, has the same sign as r²SCAN+rVV10.", "zero_point_term_to_add_eV": {"r²SCAN+rVV10": -0.17}}], "notes": ["A separate search over sites and conformers found no product of this equation alone that lies more than 0.05 eV below this path's.", "In the potential, 11 of the 20 paths that were found reached the product with no saddle.", "No rate is given, since the barrier or the vibrations that were calculated don't support one."], "states": {"about": "All of these are r²SCAN+rVV10's, unless a key names another method. An atom's number is its place in the cell, and a bonded neighbour is any atom within about 1.3 times the sum of the covalent radii, which at a saddle can be a mere contact. Energies count from the surface before the step, with any arriving gas far away. An imaginary wavenumber is from DFT's curvature along a direction that the optimiser's model gave, so its size is a lower limit. Stiff vibrations are the harmonic ones above 1300 cm⁻¹, of the atoms around the reacting bonds alone. A slab's gap and edges are those of the whole thin slab at its k-points, surface states and underside included, so they aren't the material's own. Those points omit Γ, so they can overstate even the slab's gap, and serve only to compare states. Where a molecule has no bound empty level, its LUMO is a state of its box. The dipole is the whole cell's, and is positive where its positive end is on top.", "in_order": [{"state": "the surface before the step", "is": "a minimum", "lengths_Å": {"O113–Sr97": 2.54, "O113–Sr101": 2.54}, "stiff_vibrations_per_cm": [2696, 3873], "bonded_neighbours_Å": {"Sr97": "8 O at 2.53 to 2.93", "Sr101": "8 O at 2.54 to 2.92", "O113": "H117 0.96, Sr97 2.54, Sr101 2.54"}, "bader_charges_e": {"Sr97": 1.63, "Sr101": 1.63, "O113": -1.33}, "gap_eV": {"r²SCAN+rVV10": 2.67, "HSE06-D3(BJ)": 3.81}, "band_edges_from_the_vacuum_eV": {"r²SCAN+rVV10": {"highest_filled": -4.85, "lowest_empty": -2.18}, "HSE06-D3(BJ)": {"highest_filled": -5.55, "lowest_empty": -1.74}}, "dipole_e_Å": 0.0}, {"state": "the first arriving gas", "is": "a molecule of HF", "lengths_Å": {"F121–H122": 0.92}, "stiff_vibrations_per_cm": [4095], "bonded_neighbours_Å": {"F121": "H122 0.92", "H122": "F121 0.92"}, "bader_charges_e": {"F121": -0.72, "H122": 0.72}, "homo_lumo_gap_eV": {"r²SCAN+rVV10": 9.73, "HSE06-D3(BJ)": 10.74}}, {"state": "the second arriving gas", "is": "a molecule of H₂O", "lengths_Å": {"O123–H124": 0.96}, "stiff_vibrations_per_cm": [1643, 3811, 3912], "bonded_neighbours_Å": {"O123": "H124 0.96, H125 0.96", "H124": "O123 0.96"}, "bader_charges_e": {"O123": -1.14, "H124": 0.57}, "homo_lumo_gap_eV": {"r²SCAN+rVV10": 7.22, "HSE06-D3(BJ)": 7.97}}, {"state": "the adsorbed complex", "is": "a minimum off the path, the lowest that was found with the gas whole, which may lie at another site", "energy_eV": -1.67, "lengths_Å": {"O123–H122": 1.47, "F121–H122": 0.99, "O123–H124": 1.01, "F121–Sr97": 2.59, "O123–Sr102": 2.79}, "stiff_vibrations_per_cm": [1612, 2621, 2678, 2923, 3021, 3873], "bonded_neighbours_Å": {"Sr97": "8 O at 2.53 to 3.10, F121 2.59", "Sr102": "9 O at 2.53 to 2.96", "F121": "H122 0.99, Sr97 2.59", "H122": "F121 0.99", "O123": "H125 1.00, H124 1.01, Sr102 2.79", "H124": "O123 1.01"}, "bader_charges_e": {"Sr97": 1.66, "Sr102": 1.63, "F121": -0.8, "H122": 0.74, "O123": -1.32, "H124": 0.64, "sum over the atoms from the gas": -0.11}, "gap_eV": {"r²SCAN+rVV10": 2.66, "HSE06-D3(BJ)": 3.8}, "dipole_e_Å": -0.31, "other_bonds_since_the_reactants": "Sr102–O123 formed"}, {"state": "the path's start", "is": "a minimum", "energy_eV": -2.51, "lengths_Å": {"Sr97–F121": 3.98, "O123–H122": 0.98, "O113–H124": 0.99, "F121–H122": 1.89, "O123–H124": 2.71, "O113–Sr97": 2.54, "O113–Sr101": 3.72}, "stiff_vibrations_per_cm": [1607, 1715, 3213, 3370, 3422, 3550, 3719], "bonded_neighbours_Å": {"Sr97": "9 O at 2.51 to 2.96", "Sr101": "F121 2.36, 8 O at 2.53 to 2.96", "O113": "H117 0.98, H124 0.99, Sr97 2.54", "F121": "Sr101 2.36", "H122": "O123 0.98", "O123": "H125 0.97, H122 0.98, Sr99 2.68, Sr101 2.87", "H124": "O113 0.99"}, "bader_charges_e": {"Sr97": 1.62, "Sr101": 1.62, "O113": -1.29, "F121": -0.84, "H122": 0.62, "O123": -1.25, "H124": 0.61, "sum over the atoms from the gas": -0.25}, "gap_eV": {"r²SCAN+rVV10": 2.65, "HSE06-D3(BJ)": 3.79}, "dipole_e_Å": -0.5, "other_bonds_since_the_reactants": "Sr99–O123, Sr101–F121 and Sr101–O123 formed"}, {"state": "the saddle", "is": "a saddle", "energy_eV": -2.46, "lengths_Å": {"Sr97–F121": 3.47, "O123–H122": 0.98, "O113–H124": 1.02, "F121–H122": 1.75, "O123–H124": 2.72, "O113–Sr97": 2.62, "O113–Sr101": 4.14}, "angles_deg": {"H122–F121–Sr97": 114, "O113–Sr97–F121": 51, "F121–H122–O123": 154, "H124–O123–H122": 66, "O123–H124–O113": 117, "Sr97–O113–H124": 78, "Sr101–O113–H124": 39}, "imaginary_wavenumber_per_cm": 55, "stiff_vibrations_per_cm": [1599, 1693, 2743, 3324, 3406, 3742, 3786], "bonded_neighbours_Å": {"Sr97": "9 O at 2.51 to 2.98", "Sr101": "F121 2.37, 8 O at 2.54 to 2.94", "O113": "H117 0.97, H124 1.02, Sr97 2.62, Sr104 3.11", "F121": "Sr101 2.37", "H122": "O123 0.98", "O123": "H125 0.96, H122 0.98, Sr99 2.64, Sr101 2.94", "H124": "O113 1.02"}, "bader_charges_e": {"Sr97": 1.63, "Sr101": 1.62, "O113": -1.27, "F121": -0.85, "H122": 0.63, "O123": -1.25, "H124": 0.62}, "gap_eV": {"r²SCAN+rVV10": 2.65, "HSE06-D3(BJ)": 3.8}, "dipole_e_Å": -0.37, "other_bonds_since_the_reactants": "Sr99–O123 and Sr104–O113 formed"}, {"state": "the path's end", "is": "a minimum", "energy_eV": -2.53, "lengths_Å": {"Sr97–F121": 2.68, "O123–H122": 0.99, "O113–H124": 1.04, "F121–H122": 1.67, "O123–H124": 2.56, "O113–Sr97": 2.8, "O113–Sr101": 4.47}, "stiff_vibrations_per_cm": [1556, 1620, 2364, 3269, 3361, 3854, 3879], "bonded_neighbours_Å": {"Sr97": "9 O at 2.55 to 3.09, F121 2.68", "Sr101": "F121 2.50, 8 O at 2.55 to 2.86", "O113": "H117 0.96, H124 1.04, Sr104 2.61, Sr97 2.80", "F121": "Sr101 2.50, Sr97 2.68", "H122": "O123 0.99", "O123": "H125 0.96, H122 0.99, Sr99 2.76, Sr101 2.82", "H124": "O113 1.04"}, "bader_charges_e": {"Sr97": 1.65, "Sr101": 1.63, "O113": -1.27, "F121": -0.85, "H122": 0.64, "O123": -1.24, "H124": 0.63}, "gap_eV": {"r²SCAN+rVV10": 2.66, "HSE06-D3(BJ)": 3.8}, "dipole_e_Å": -0.02, "other_bonds_since_the_reactants": "Sr99–O123, Sr101–F121, Sr101–O123 and Sr104–O113 formed"}, {"state": "the surface after the step", "is": "a minimum", "lengths_Å": {"Sr97–F121": 2.46}, "stiff_vibrations_per_cm": [3120], "bonded_neighbours_Å": {"Sr97": "F121 2.46, O91 2.53, O105 2.55, O95 2.56, O78 2.67, O83 2.78, O93 2.81, O69 2.93", "Sr101": "F121 2.46, O91 2.54, O106 2.55, O94 2.56, O79 2.65, O81 2.76, O93 2.82, O71 2.93", "F121": "Sr101 2.46, Sr97 2.46"}, "bader_charges_e": {"Sr97": 1.64, "Sr101": 1.64, "F121": -0.85}, "gap_eV": {"r²SCAN+rVV10": 2.67, "HSE06-D3(BJ)": 3.81}, "band_edges_from_the_vacuum_eV": {"r²SCAN+rVV10": {"highest_filled": -5.13, "lowest_empty": -2.46}, "HSE06-D3(BJ)": {"highest_filled": -5.83, "lowest_empty": -2.02}}, "dipole_e_Å": -0.19, "other_bonds_since_the_reactants": "Sr101–F121 formed"}, {"state": "the first leaving gas", "is": "a molecule of H₂O", "lengths_Å": {"O113–H124": 0.96}, "stiff_vibrations_per_cm": [1642, 3811, 3912], "bonded_neighbours_Å": {"O113": "H117 0.96, H124 0.96", "H124": "O113 0.96"}, "bader_charges_e": {"O113": -1.14, "H124": 0.57}, "homo_lumo_gap_eV": {"r²SCAN+rVV10": 7.22, "HSE06-D3(BJ)": 7.97}}, {"state": "the second leaving gas", "is": "a molecule of H₂O", "lengths_Å": {"O123–H122": 0.96}, "stiff_vibrations_per_cm": [1642, 3810, 3911], "bonded_neighbours_Å": {"H122": "O123 0.96", "O123": "H122 0.96, H125 0.96"}, "bader_charges_e": {"H122": 0.57, "O123": -1.14}, "homo_lumo_gap_eV": {"r²SCAN+rVV10": 7.22, "HSE06-D3(BJ)": 7.97}}]}, "structures": {"about": "Positions in Å of the reacting groups and the atoms that hold them, with the vacuum along +z. The minima and saddles are r²SCAN+rVV10's. The slab is periodic in its plane, so two bonded atoms may be printed a cell apart.", "the path's start": "Sr97 8.31 11.04 16.21; Sr99 8.12 5.62 16.41; Sr101 5.49 8.12 16.23; Sr104 10.98 8.41 16.35; O113 8.04 9.76 18.39; H117 7.10 9.65 18.63; F121 5.50 9.20 18.33; H122 6.27 7.53 18.77; O123 6.76 6.76 18.42; H124 8.20 8.97 17.81; H125 6.16 6.00 18.42", "the saddle": "Sr97 8.31 11.01 16.23; Sr99 8.11 5.60 16.41; Sr101 5.52 8.13 16.22; Sr104 10.97 8.46 16.41; O113 8.78 9.53 18.34; H117 7.99 9.56 18.89; F121 6.04 9.29 18.22; H122 6.56 7.68 18.65; O123 6.92 6.79 18.44; H124 8.53 8.83 17.65; H125 6.22 6.13 18.59", "the path's end": "Sr97 8.32 10.89 16.35; Sr99 8.07 5.60 16.44; Sr101 5.54 8.15 16.22; Sr104 11.06 8.42 16.39; O113 9.40 9.15 18.25; H117 8.96 9.12 19.11; F121 6.58 9.64 17.95; H122 6.85 8.09 18.52; O123 6.92 7.11 18.45; H124 8.81 8.61 17.58; H125 6.29 6.71 19.05"}, "notes_on_the_results": {"doubts": ["This slab is the plain cut of the crystal's low-temperature form, and leaves out any reconstruction of the real face. Its octahedra have turned to tilt mainly about an axis in the plane, unlike the bare slab's. Its indices are the cubic cell's.", "At the path's start F121–H122 and O123–H124 parted already. No saddle was located for that, and one may lie higher.", "By the path's start O113 has already moved by over 1 Å, with Sr101–O113 parted. No saddle was located for that, and one may lie higher.", "At the saddle none of the step's own bonds is clearly forming or breaking: each is either well beyond a bond's length or little changed by the unstable mode, in which H117 moves most. So it's either a very loose saddle or that of another motion on the way, such as a group's turning. Values that rest on it are this path's, and a better path may lie lower."]}, "run_times": ["search for the step's paths with the learned potential PET-MAD and D3(BJ) (125 atoms): 3,067 s on 16 vCPUs (Intel Xeon).", "starts for a second search with the learned potential PET-MAD and D3(BJ) (125 atoms): 613 s on 8 vCPUs (AMD EPYC).", "searches for saddles and their ends with a learned potential, and not DFT (125 atoms): 156 s on one shared H100.", "single points on a second search's paths with the learned potential PET-MAD and D3(BJ) (125 atoms): 313 s on 4 vCPUs (AMD EPYC).", "r²SCAN+rVV10 relaxation, with the learned potential PET-MAD choosing the steps, 10 runs (119 to 125 atoms): 79 to 255 s each on 16 vCPUs (AMD EPYC, Intel Xeon, Intel Xeon 6975P-C).", "r²SCAN+rVV10 single point, with a search for lower electronic states, 13 runs (119 to 125 atoms): 253 to 929 s each on 16 vCPUs (AMD EPYC, AMD EPYC 9755, Intel Xeon, Intel Xeon 6975P-C, Intel Xeon Platinum 8375C).", "r²SCAN+rVV10 relaxation of a molecule in the DFT code, with the learned potential PET-MAD choosing the steps, 4 runs (2 to 3 atoms): 11 to 29 s each on 8 vCPUs (AMD EPYC, Intel Xeon).", "r²SCAN+rVV10 single point of a molecule in the DFT code, with a search for lower electronic states, 4 runs (2 to 3 atoms): 12 to 30 s each on 8 vCPUs (AMD EPYC, Intel Xeon).", "r²SCAN+rVV10 search for saddles and their ends in the DFT code, with the learned potential PET-MAD choosing the steps (125 atoms): 3,127 s on 16 vCPUs (AMD EPYC).", "search for the lowest product with the learned potential PET-MAD and D3(BJ), 2 runs (122 to 125 atoms): 438 to 463 s each on 16 vCPUs (AMD EPYC).", "first guesses at the step's saddles with the learned potential PET-MAD and D3(BJ) (122 atoms): 432 s on 16 vCPUs (AMD EPYC).", "relaxations with a learned potential, and not DFT (119 atoms): 29 s on one shared H100.", "checks of the proposed structures with the learned potential PET-MAD and D3(BJ) (122 atoms): 57 s on 8 vCPUs (AMD EPYC).", "relaxations with the learned potential PET-MAD and D3(BJ) (119 atoms): 65 s on 8 vCPUs (AMD EPYC).", "rev-vdW-DF2 single point of a molecule in the DFT code, with a search for lower electronic states, 4 runs (2 to 3 atoms): 9 to 66 s each on 8 vCPUs (AMD EPYC, Intel Xeon).", "RPBE single point of a molecule in the DFT code, with a search for lower electronic states, 4 runs (2 to 3 atoms): 6 to 26 s each on 8 vCPUs (AMD EPYC, Intel Xeon).", "HSE06-D3(BJ) single point of a molecule in the DFT code, with a search for lower electronic states, 4 runs (2 to 3 atoms): 12 to 66 s each on 8 vCPUs (AMD EPYC, Intel Xeon).", "ωB97M-V single point of a molecule in the DFT code, with a search for lower electronic states, 4 runs (2 to 3 atoms): 30 to 169 s each on 8 vCPUs (AMD EPYC, Intel Xeon).", "rev-vdW-DF2 single point, with a search for lower electronic states, 3 runs (120 to 125 atoms): 194 to 492 s each on 16 vCPUs (AMD EPYC 9755, Intel Xeon).", "RPBE single point, with a search for lower electronic states, 3 runs (120 to 125 atoms): 195 to 262 s each on 16 vCPUs (AMD EPYC 9755, Intel Xeon, Intel Xeon Platinum 8488C).", "HSE06-D3(BJ) single point, with a search for lower electronic states (120 atoms): 4,873 s on 16 vCPUs (Intel Xeon).", "a run of the DFT code that needed more memory, 2 runs (119 to 120 atoms): 1,503 to 1,662 s each on 16 vCPUs (AMD EPYC, Intel Xeon).", "ωB97M-V single point, with a search for lower electronic states, 3 runs (120 to 125 atoms): 95 to 164 s each on one H100.", "rev-vdW-DF2 single points on 4 structures in the DFT code, with a search for lower electronic states (125 atoms): 980 s on 16 vCPUs (Intel Xeon).", "RPBE single points on 4 structures in the DFT code, with a search for lower electronic states (125 atoms): 501 s on 16 vCPUs (Intel Xeon).", "HSE06-D3(BJ) single points on 4 structures in the DFT code, with a search for lower electronic states (125 atoms): 7,808 s on 16 vCPUs (Intel Xeon).", "ωB97M-V single points on 4 structures in the DFT code, with a search for lower electronic states (125 atoms): 409 s on one H100.", "r²SCAN+rVV10 force constants by finite differences in the DFT code, 7 runs (119 to 125 atoms): 803 to 2,717 s each on 16 vCPUs (AMD EPYC, Intel Xeon, Intel Xeon 6975P-C, Intel Xeon Platinum 8375C).", "r²SCAN+rVV10 force constants by finite differences in the DFT code, 4 runs (2 to 3 atoms): 25 to 173 s each on 8 vCPUs (AMD EPYC, Intel Xeon).", "HSE06-D3(BJ) single point, with a search for lower electronic states, 2 runs (125 atoms): 34 to 40 s each on one H100."]}